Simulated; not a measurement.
{"formula": "TlAg2AlSe4", "space_group": "I-4", "property": "electric field gradients and quadrupole couplings", "method": {"name": "r²SCAN+rVV10", "program": "dft", "known_error": "In our tests on 74 crystals, 83 quadrupole couplings of various elements lay typically 10% from the measured ones, and within 25% four times in five, though small ones can be far off."}, "notes": ["The gradients are for atoms at rest. Vzz is the tensor's principal value of largest size. A coupling is the size of eQVzz/h, for the isotope's tabulated quadrupole moment Q (Stone, IAEA, INDC(NDS)-0833, 2021). A site's number counts its element's sites in the structure's order.", "Spin–orbit coupling is left out, which can move the gradients at and beside Tl. In our tests it moved some heavy elements' by next to nothing, and Bi's in Bi₂Se₃ by over half.", "We haven't compared a gradient at Tl with measurement, so the known error doesn't cover it.", "The remaining notes are on the crystal's structure and ground state.", "r²SCAN+rVV10 puts Cu's and Ag's filled d levels too high, so such a compound's gap is typically 0.6 to 1.1 eV too narrow, and can close."], "caution": "Some of these results are doubtful; see the notes after them.", "values": {"sites": {"Tl": {"Vzz_1e21_V_per_m2": -2.64, "asymmetry": 0.0}, "Ag1": {"Vzz_1e21_V_per_m2": 0.45, "asymmetry": 0.0}, "Ag2": {"Vzz_1e21_V_per_m2": 5.26, "asymmetry": 0.0}, "Al": {"Vzz_1e21_V_per_m2": 0.24, "asymmetry": 0.0, "Vzz_axis": "along c", "isotope": "27Al", "quadrupole_coupling_size_MHz": 0.862, "highest_NQR_line_MHz": 0.259}, "Se": {"Vzz_1e21_V_per_m2": 16.6, "asymmetry": 0.83}}}, "structure": {"cell": {"a": 6.06, "c": 11.517}, "sites": [["Tl", "2a", 0, 0, 0], ["Ag", "2b", 0, 0, 0.5], ["Ag", "2c", 0, 0.5, 0.25], ["Al", "2d", 0, 0.5, 0.75], ["Se", "8g", 0.2288, 0.2638, 0.6348]], "relaxed_in": "r²SCAN+rVV10", "starting_structure": "a calculated one, made by putting other elements into a structure from the Materials Project or the Crystallography Open Database and relaxing it with the learned potential PET-OMat"}, "ground_state": {"method": "r²SCAN+rVV10", "program": "dft", "energy_above_hull_meV_per_atom": 33, "magnetic_order": "none"}, "notes_on_the_results": {"notes": ["By Löwdin's projections, Al's p orbital along the axis of Vzz holds 0.55 electrons, and the two across it 0.56 each on average. These counts move charge from anions to cations, so they compare only between sites with like neighbours, and to about 0.03 electron. In our tests an imbalance of under 0.2 electron followed the gradient poorly.", "Where the asymmetry is near 1, Vzz's sign and axis say little."]}, "run_times": {"this_property": ["r²SCAN+rVV10 single point with electric field gradients (8 atoms, 200 k-points): 48 s on 4 vCPUs (Intel Xeon).", "r²SCAN+rVV10 single point (8 atoms, 200 k-points): 54 s on 4 vCPUs (Intel Xeon).", "Together these used 6.8 vCPU-minutes."]}}